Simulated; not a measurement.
{"formula": "Pd2Au5Zn5", "space_group": "C2/m", "property": "relaxed structure and formation energy", "method": {"name": "r²SCAN", "program": "dft", "known_error": "On alloys and other crystals with few anions or none in our tests, it missed measured formation enthalpies by 0.05 eV per atom and volumes by 1.5% on average. Its competing phases and elements may have used any of our builds. Put on one zero, their energies agreed within 0.13 meV per atom in nine of ten, but about one magnetic run in fifty ended in another state."}, "notes": ["A learned potential took the relaxation's first steps, and DFT finished it. No distortion of lower symmetry was looked for, except any that an order of spins or orbitals brings, so the crystal may be unstable against one.", "The values with spin–orbit coupling rest on a further run, with no atom moved. All the others leave it out.", "The hull is built from a list of measured and predicted phases of these elements, in the same method. Most of those were relaxed by a learned potential and then loosely by DFT, which in a few left the potential's cell as it was.", "In our tests the cohesive energies of 22 transition metals missed by 0.4 eV per atom on average, and a compound carries its elements' errors in proportion.", "The states at the Fermi level are averaged over about 0.1 eV.", "A label such as Au1 counts that element's sites, in the structure's order.", "The formation energy is relative to fcc Pd (ferromagnetic in r²SCAN, unlike the real metal; the moments lower that metal by about 10 meV per Pd atom), fcc Au and hcp Zn.", "Our list of phases has no other structure of this formula, so none was compared."], "structure": {"cell": {"a": 12.52, "b": 3.884, "c": 8.945, "beta": 120.27}, "sites": [["Pd", "4i", 0.3326, 0, 0.9869], ["Au", "2a", 0, 0, 0], ["Au", "4i", 0.0694, 0, 0.7417], ["Au", "4i", 0.1826, 0, 0.5356], ["Zn", "2d", 0, 0.5, 0.5], ["Zn", "4i", 0.2573, 0, 0.2258], ["Zn", "4i", 0.421, 0, 0.7564]], "relaxed_in": "r²SCAN", "before_relaxation": {"source": "a calculated one from the Alexandria database", "space_group": "C2/m", "cell": {"a": 12.655, "b": 3.99, "c": 8.963, "beta": 120.71}, "sites": [["Pd", "4i", 0.3337, 0, 0.9876], ["Au", "2a", 0, 0, 0], ["Au", "4i", 0.0713, 0, 0.7418], ["Au", "4i", 0.1831, 0, 0.5339], ["Zn", "2d", 0, 0.5, 0.5], ["Zn", "4i", 0.2566, 0, 0.2263], ["Zn", "4i", 0.4228, 0, 0.7564]]}}, "values": {"formation_energy_eV_per_atom": -0.283, "energy_above_hull_meV_per_atom": 43, "cohesive_energy_eV_per_atom": 3.01, "band_gap_eV": 0.0, "states_at_fermi_level_per_eV_per_atom": 0.29, "unenhanced_sommerfeld_coefficient_mJ_per_K2_per_mol_of_atoms": 0.7, "density_g_per_cm3": 13.48, "volume_Å3_per_atom": 15.65, "magnetic_order": "none", "formation_energy_with_spin_orbit_eV_per_atom": -0.291, "band_gap_with_spin_orbit_eV": 0.0, "states_at_fermi_level_with_spin_orbit_per_eV_per_atom": 0.31, "dimensions_of_bonding": 3, "is_polar": false, "nearest_neighbours_Å": {"Pd–Zn": 2.55, "Au–Zn": 2.62}, "neighbours": {"Pd": "5 Zn at 2.55 to 2.79 Å, 5 Au (2 at 2.82, 2 at 2.86 and 1 at 2.89 Å) and 2 Pd at 2.93 Å [cuboctahedron]", "Au1": "6 Zn (4 at 2.71 and 2 at 2.81 Å), 4 Pd at 2.82 Å and 2 Au at 2.85 Å [cuboctahedron]", "Au2": "6 Zn (2 at 2.70, 2 at 2.74 and 2 at 2.82 Å), 3 Au (1 at 2.84, 1 at 2.85 and 1 at 2.87 Å) and 3 Pd (2 at 2.86 and 1 at 2.89 Å) [cuboctahedron]", "Au3": "8 Zn (7 at 2.62 to 2.98 and 1 at 3.34 Å) and 4 Au (1 at 2.84, 2 at 2.85 and 1 at 2.87 Å)", "Zn1": "8 Au (4 at 2.70 and 4 at 2.89 Å) and 4 Zn (2 at 2.78 and 2 at 2.92 Å) [cuboctahedron]", "Zn2": "3 Pd (2 at 2.55 and 1 at 2.74 Å), 6 Au (5 at 2.70 to 2.82 and 1 at 3.34 Å) and 3 Zn (1 at 2.78 and 2 at 3.02 Å)", "Zn3": "7 Au at 2.62 to 2.98 Å, 2 Pd at 2.77 and 2.79 Å and 3 Zn (1 at 2.92 and 2 at 3.02 Å) [cuboctahedron]"}, "lowest_mixture_of_other_formulas": [{"formula": "Au5Zn3", "space_group": "Ibam", "share_of_atoms": 0.667, "formation_energy_eV_per_atom": -0.192, "structure_is_from": "the Materials Project"}, {"formula": "PdZn", "space_group": "P4/mmm", "share_of_atoms": 0.333, "formation_energy_eV_per_atom": -0.596, "structure_is_from": "the Materials Project"}], "energy_above_that_mixture_meV_per_atom": 43}, "notes_on_the_results": {"notes": ["No lower state came from starting with parallel or opposed spins."]}, "run_times": {"relaxation_and_ground_state": ["The learned potential PET-MAD, first guess at the structure, which DFT may not use (12 atoms): 12 s on 4 vCPUs (AMD EPYC).", "r²SCAN single point, 4 runs (12 atoms): from 14 s (200 k-points, light settings) to 16 s (240 k-points, light settings) on 4 vCPUs, summing to 61 s.", "r²SCAN single point, 9 runs: from 10 s (12 atoms, 200 k-points, spin-polarised, light settings) to 51 s (24 atoms, 120 k-points, spin-polarised, light settings) on 16 vCPUs (AMD EPYC), summing to 3.2 min.", "r²SCAN relaxation, 2 runs (12 atoms): 20 s (200 k-points, 8 steps) and 39 s (525 k-points, 6 steps) on 16 vCPUs (AMD EPYC).", "r²SCAN single point with band energies (12 atoms, 240 k-points, bands at 314 k-points): 22 s on 16 vCPUs (AMD EPYC).", "r²SCAN single point with density of states (12 atoms, 108 k-points, 864-point k-mesh for the density of states): 16 s on 16 vCPUs (AMD EPYC).", "r²SCAN+SOC single point with density of states (12 atoms, 108 k-points, 864-point k-mesh for the density of states): 47 s on 16 vCPUs (AMD EPYC).", "Together these used 95 vCPU-minutes."]}}